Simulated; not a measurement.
{"material": "amorphous SiO₂/largely crystalline HfO₂ with an oxide layer of 50% Ag and 50% Tl", "family": "dipole layers between amorphous silica and largely crystalline hafnia", "design": {"dopant": "Ag", "codopant": "Tl", "share": 50}, "added_cations_1e14_per_cm2": {"Ag": 3.63, "Tl": 3.63}, "method": "Learned potentials made this structure. NEP89 quenched the two films, and PET-MAD relaxed them, and then, with every mass set to 25 u, melted the middle of the stack at 5000 K, held it at 3200 K for 4.5 ps, cooled it to 1400 K in 9 ps and then to 100 K, and relaxed it. r²SCAN at 500 eV (PAW, Γ point, dipole correction) then relaxed it for up to 12 steps, towards 0.12 eV/Å. Atoms tagged 0 stayed where the potentials put them, and those tagged 2 moved as one body. The undoped stacks' and crystalline oxides' values were calculated beforehand in the DFT code, with the same PAW files. A threshold shift is the vacuum step of a blank, which is the same stack with a layer of HfO₂, less this stack's.", "check_against_measurements": "This method missed its check: for six elements, differences between mean shifts were 0.32 V off, where 0.25 was allowed and predicting no change gives 0.44. That supports a large change's direction, and not its size. The other quantities are unchecked. No measured shift was compared for Ag. No measured shift was compared for Tl.", "limits": "There is no silicon channel, gate metal or fixed charge, and the layer was put at the interface by hand. The potentials have no explicit long-range electrostatics. PET-MAD's energies favour large dipoles more than r²SCAN's do, so it probably exaggerates differences between layers. The slab's free faces can set its gap. The melt's height is fixed by an assumed volume for each oxide, which the added thickness mostly repeats.", "note": "This is one small glass. Its step scatters from glass to glass by 0.6 to 1.2 V, depending on the layer, so only the mean of many is a prediction. A state's shares are as the DFT code divides it among the atoms, and another division would give other shares.", "zero_of_the_shifts": "The blank only adds HfO₂ to HfO₂, which should shift nothing, yet its vacuum step lies 0.26 ± 0.05 V from that of the stack with no layer, for an unknown cause. So the zero of these shifts is unsure by about that much, and those from the blank were mostly more negative than the measured ones.", "threshold_shift_of_all_cells_V": {"mean": -0.949, "standard_error": 0.081, "cells": 123, "mean_from_the_stack_with_no_layer": -0.672}, "r2SCAN": {"vacuum_step_hafnia_less_silica_eV": -1.023, "slab_gap_eV": 2.711, "highest_filled_state_shares": {"Si": 0.02, "O": 0.43, "Hf": 0.01, "Ag": 0.49, "Tl": 0.06}, "lowest_empty_state_shares": {"Si": 0.01, "O": 0.31, "Hf": 0.06, "Ag": 0.3, "Tl": 0.3}, "threshold_shift_V": -0.67, "largest_force_left_eV_per_angstrom": 0.186, "dopants": {"Ag": {"effective_coordination_number": 3.03, "oxygen_bond_angstrom": 2.262, "share_of_its_oxygens_on_Si": 0.73, "share_of_its_oxygens_on_Hf": 0.64}, "Tl": {"effective_coordination_number": 3.19, "oxygen_bond_angstrom": 2.639, "share_of_its_oxygens_on_Si": 0.69, "share_of_its_oxygens_on_Hf": 0.54}}, "Si_O_Si_bridges": 43, "oxygens_on_one_Si": 10, "O_O_bonds": 0}, "structure_from_the_learned_potentials": {"cell_angstrom": [10.5, 10.5, 29.0], "elements": "Si O O O O O Si O O O O O Si Si O Si O O O Si O O O Si O Si Si Si O O Si Si O Si Si Si O O O Si Si O Si O O Si O O O O O Si O Si O O O O Si O Si O Si O O O O O O O O O O O O O O O Hf Hf O O O O O Hf Hf Hf Hf O O O O O O O Hf O Hf Hf O Hf O Hf Hf O O O O O Hf O O O O O O Hf O O O Hf O O Hf Hf O Hf O O Hf O Hf Hf O Hf O O O O O O Hf Hf O O Ag Tl Ag O Tl Tl Ag O Ag Tl", "tags": "110111110011111110000100100001110110001000001000001010101010001011100111111222121221212111212211212222212221112112122112121111122212212211122211111111111111", "positions_angstrom": [[0.358, 2.664, 11.446], [6.153, 6.722, 11.136], [5.498, 1.942, 7.858], [2.566, 9.108, 16.205], [9.524, 3.01, 12.341], [3.891, 7.865, 9.955], [2.67, 6.902, 9.488], [0.953, 4.091, 11.024], [8.62, 5.064, 6.758], [3.021, 6.167, 8.065], [4.318, 1.203, 12.382], [8.561, 5.671, 12.117], [5.327, 8.095, 10.682], [6.966, 9.29, 14.687], [1.106, 0.187, 14.637], [8.246, 3.671, 15.431], [3.082, 1.356, 16.007], [2.45, 4.68, 5.855], [6.457, 4.384, 8.087], [3.416, 8.642, 6.319], [3.221, 0.674, 7.498], [8.059, 5.869, 9.414], [1.993, 8.897, 7.115], [6.089, 3.212, 7.036], [7.78, 2.25, 16.086], [8.752, 9.887, 7.38], [2.376, 6.126, 6.55], [6.188, 8.374, 7.87], [5.011, 3.895, 6.032], [3.629, 1.576, 9.946], [2.282, 4.735, 11.753], [2.578, 10.445, 15.253], [9.232, 0.253, 6.081], [7.397, 5.671, 10.891], [8.246, 4.041, 12.463], [0.744, 7.982, 7.642], [3.233, 3.182, 7.851], [9.786, 8.64, 7.553], [1.22, 7.631, 9.187], [7.53, 5.58, 7.874], [8.826, 3.444, 6.66], [0.48, 1.343, 7.698], [0.002, 1.269, 6.139], [3.533, 9.895, 5.289], [2.589, 5.954, 10.765], [3.462, 3.5, 6.252], [7.404, 2.807, 6.188], [4.726, 8.61, 7.252], [8.807, 0.345, 8.7], [3.287, 2.171, 5.345], [6.105, 0.071, 13.982], [3.953, 1.818, 8.4], [1.684, 1.791, 11.929], [2.821, 0.724, 5.892], [3.501, 3.617, 11.638], [9.991, 2.781, 5.732], [5.974, 8.051, 14.297], [9.069, 2.975, 8.202], [4.789, 10.28, 13.053], [6.768, 6.92, 7.452], [9.789, 1.638, 8.759], [0.836, 6.633, 6.712], [3.272, 2.018, 11.474], [7.237, 9.408, 7.206], [5.118, 9.193, 11.859], [10.282, 1.76, 10.254], [7.113, 4.06, 11.244], [3.229, 7.18, 5.638], [1.272, 0.677, 5.378], [9.829, 3.878, 15.21], [6.523, 7.059, 17.949], [6.244, 8.675, 9.464], [7.601, 4.891, 16.304], [8.987, 5.426, 20.043], [9.03, 1.898, 20.002], [10.105, 5.406, 23.662], [2.048, 5.412, 23.701], [7.616, 3.663, 21.893], [2.524, 1.844, 18.182], [0.9, 0.156, 23.282], [6.456, 0.791, 18.552], [10.142, 3.655, 21.704], [2.049, 8.905, 23.701], [1.26, 0.196, 17.966], [4.85, 5.418, 23.643], [10.391, 0.144, 19.551], [3.48, 8.91, 22.167], [10.469, 3.619, 19.575], [2.412, 5.403, 18.416], [3.719, 8.813, 20.006], [4.851, 1.917, 23.645], [8.979, 7.154, 18.065], [10.142, 7.157, 21.705], [4.891, 7.162, 21.684], [1.02, 5.389, 19.868], [3.945, 1.947, 19.929], [8.733, 5.413, 22.189], [9.151, 3.715, 18.092], [8.732, 1.913, 22.189], [0.9, 7.158, 23.284], [7.618, 7.165, 21.894], [6.141, 0.166, 23.276], [4.85, 8.915, 23.641], [2.419, 8.878, 18.245], [0.902, 3.657, 23.284], [2.362, 0.158, 21.883], [4.89, 3.661, 21.688], [8.419, 9.227, 14.006], [6.669, 3.439, 18.539], [3.699, 5.425, 20.02], [6.142, 3.664, 23.276], [7.564, 3.802, 13.902], [7.102, 9.428, 16.32], [7.29, 5.415, 23.706], [3.742, 0.065, 18.156], [2.364, 3.661, 21.886], [10.105, 8.914, 23.661], [7.73, 8.813, 18.2], [1.12, 1.889, 19.76], [2.052, 1.907, 23.701], [3.836, 3.786, 17.955], [6.142, 7.165, 23.273], [1.252, 7.066, 17.978], [6.262, 8.895, 19.624], [5.138, 7.158, 19.495], [7.718, 5.353, 18.39], [3.755, 7.081, 17.985], [3.482, 1.91, 22.169], [7.293, 1.917, 23.711], [7.614, 0.167, 21.895], [5.02, 3.781, 19.562], [7.29, 8.916, 23.707], [3.48, 5.412, 22.169], [5.019, 0.032, 19.623], [2.362, 7.16, 21.882], [8.732, 8.916, 22.187], [8.977, 8.9, 20.011], [9.019, 0.097, 18.034], [6.222, 5.464, 19.844], [4.889, 0.163, 21.688], [10.11, 1.907, 23.657], [10.14, 0.154, 21.702], [10.346, 7.157, 19.56], [8.016, 1.938, 18.11], [1.379, 3.657, 17.962], [3.571, 9.92, 14.034], [0.324, 2.072, 14.982], [9.512, 9.301, 11.993], [4.504, 7.761, 15.933], [0.994, 8.894, 19.739], [0.124, 6.044, 14.468], [3.827, 3.954, 14.75], [6.79, 6.367, 15.111], [2.092, 5.071, 13.295], [5.459, 1.385, 16.094], [10.148, 9.141, 15.86]]}, "structure_after_r2SCAN": {"cell_angstrom": [10.5, 10.5, 29.0], "elements": "Si O O O O O Si O O O O O Si Si O Si O O O Si O O O Si O Si Si Si O O Si Si O Si Si Si O O O Si Si O Si O O Si O O O O O Si O Si O O O O Si O Si O Si O O O O O O O O O O O O O O O Hf Hf O O O O O Hf Hf Hf Hf O O O O O O O Hf O Hf Hf O Hf O Hf Hf O O O O O Hf O O O O O O Hf O O O Hf O O Hf Hf O Hf O O Hf O Hf Hf O Hf O O O O O O Hf Hf O O Ag Tl Ag O Tl Tl Ag O Ag Tl", "tags": "110111110011111110000100100001110110001000001000001010101010001011100111111222121221212111212211212222212221112112122112121111122212212211122211111111111111", "positions_angstrom": [[0.339, 2.608, 11.522], [6.084, 6.563, 11.051], [5.498, 1.942, 7.858], [2.218, 8.467, 15.79], [9.333, 2.734, 12.161], [3.841, 7.766, 9.971], [2.62, 6.823, 9.502], [0.889, 4.115, 11.559], [8.62, 5.064, 6.758], [3.021, 6.167, 8.065], [4.233, 1.043, 12.395], [8.396, 5.389, 12.128], [5.301, 7.963, 10.64], [6.662, 8.825, 14.501], [0.677, -0.462, 14.283], [7.998, 3.104, 15.15], [2.574, 0.735, 15.733], [2.45, 4.68, 5.855], [6.457, 4.384, 8.087], [3.416, 8.642, 6.319], [3.221, 0.674, 7.498], [8.076, 5.825, 9.412], [1.993, 8.897, 7.115], [6.089, 3.212, 7.036], [7.55, 1.664, 15.757], [8.752, 9.887, 7.38], [2.376, 6.126, 6.55], [6.188, 8.374, 7.87], [5.011, 3.895, 6.032], [3.622, 1.551, 9.944], [2.387, 4.723, 11.91], [2.169, 9.853, 14.911], [9.232, 0.253, 6.081], [7.329, 5.516, 10.832], [8.05, 3.744, 12.291], [0.744, 7.982, 7.642], [3.233, 3.182, 7.851], [9.786, 8.64, 7.553], [1.196, 7.593, 9.187], [7.53, 5.58, 7.874], [8.826, 3.444, 6.66], [0.48, 1.343, 7.698], [0.002, 1.269, 6.139], [3.533, 9.895, 5.289], [2.525, 5.78, 10.701], [3.462, 3.5, 6.252], [7.404, 2.807, 6.188], [4.726, 8.61, 7.252], [8.807, 0.345, 8.7], [3.287, 2.171, 5.345], [5.725, -0.337, 14.078], [3.953, 1.818, 8.4], [1.657, 1.69, 11.95], [2.821, 0.724, 5.892], [3.491, 3.509, 11.688], [9.991, 2.781, 5.732], [5.744, 7.57, 14.002], [9.069, 2.975, 8.202], [4.552, 10.043, 12.962], [6.768, 6.92, 7.452], [9.789, 1.638, 8.759], [0.836, 6.633, 6.712], [3.237, 1.922, 11.486], [7.237, 9.408, 7.206], [5.095, 9.079, 11.78], [10.48, 1.875, 10.146], [6.99, 3.887, 11.018], [3.229, 7.18, 5.638], [1.272, 0.677, 5.378], [9.575, 3.336, 14.935], [6.22, 6.371, 17.64], [6.219, 8.605, 9.463], [7.308, 4.32, 16.002], [8.698, 4.726, 19.708], [8.71, 1.214, 19.648], [9.803, 4.707, 23.308], [1.746, 4.712, 23.347], [7.314, 2.964, 21.539], [2.174, 1.148, 17.825], [0.598, -0.543, 22.928], [6.077, 0.207, 18.21], [9.841, 2.956, 21.35], [1.747, 8.206, 23.347], [0.919, -0.509, 17.619], [4.548, 4.718, 23.289], [10.074, -0.551, 19.209], [3.179, 8.211, 21.812], [10.164, 2.929, 19.234], [2.113, 4.709, 18.051], [3.392, 8.118, 19.636], [4.549, 1.218, 23.29], [8.684, 6.451, 17.739], [9.84, 6.458, 21.351], [4.589, 6.463, 21.33], [0.73, 4.702, 19.51], [3.61, 1.26, 19.565], [8.431, 4.714, 21.835], [8.851, 3.037, 17.756], [8.431, 1.214, 21.835], [0.599, 6.459, 22.929], [7.316, 6.466, 21.539], [5.839, -0.534, 22.922], [4.548, 8.216, 23.286], [2.104, 8.185, 17.866], [0.6, 2.958, 22.93], [2.06, -0.542, 21.529], [4.588, 2.962, 21.334], [8.097, 8.943, 13.805], [6.365, 2.781, 18.18], [3.389, 4.734, 19.655], [5.841, 2.965, 22.922], [7.286, 3.3, 13.637], [6.797, 8.764, 16.122], [6.988, 4.716, 23.352], [3.423, -0.645, 17.771], [2.063, 2.962, 21.532], [9.804, 8.215, 23.307], [7.425, 8.093, 17.925], [0.792, 1.184, 19.415], [1.75, 1.208, 23.347], [3.561, 3.138, 17.572], [5.841, 6.466, 22.919], [0.942, 6.359, 17.59], [5.929, 8.231, 19.284], [4.81, 6.473, 19.135], [7.407, 4.665, 18.092], [3.451, 6.402, 17.59], [3.18, 1.211, 21.815], [6.991, 1.218, 23.357], [7.312, -0.532, 21.54], [4.71, 3.091, 19.203], [6.988, 8.217, 23.353], [3.179, 4.713, 21.815], [4.68, -0.645, 19.261], [2.06, 6.461, 21.528], [8.43, 8.217, 21.833], [8.679, 8.201, 19.677], [8.686, -0.587, 17.712], [5.897, 4.778, 19.515], [4.587, -0.536, 21.334], [9.808, 1.208, 23.303], [9.839, -0.545, 21.348], [10.063, 6.45, 19.21], [7.706, 1.265, 17.757], [1.078, 2.957, 17.631], [3.194, 9.547, 13.654], [0.014, 1.493, 14.709], [9.618, 9.647, 12.185], [4.007, 7.035, 15.334], [0.69, 8.189, 19.362], [0.179, 5.514, 14.546], [4.282, 3.824, 14.622], [6.536, 5.894, 14.886], [2.512, 5.222, 13.415], [4.975, 0.891, 16.022], [9.757, 8.488, 15.606]]}, "run_times": ["melt and quench of 2 cells with the learned potential PET-MAD, 64 runs (156 atoms): 1,989 to 6,281 s each on 4 vCPUs (AMD EPYC, Intel Xeon).", "r²SCAN relaxation, 124 runs (156 atoms): 122 to 889 s each on 16 vCPUs (AMD EPYC, Intel Xeon).", "HSE06 single point, 4 runs (156 atoms): 450 to 810 s each on 16 vCPUs (AMD EPYC, Intel Xeon)."]}